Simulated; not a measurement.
{"fragment": "PF3", "formula": "PF3", "covered_by": "Si*, 26 in the cell, or 15.7 a nm²", "face": "tetragonal MoSi₂(112)", "about": "Part of a network of reactions for the thermal atomic layer deposition of MoSi2 on itself. The slab was cut from the crystal at rev-vdW-DF2's lattice (a = 3.215, c = 7.867 Å), and is 8.3 Å thick, with its lowest 57% of atoms held and Si outermost. In rev-vdW-DF2 it had the lowest surface energy of 19 endings of 9 low-index faces that aren't polar, each in its smallest cell, at chemical potentials midway between those of the film's equilibria with its two neighbouring solids. In rev-vdW-DF2's tests of this slab with Cl, CO and an adatom, a finer k-mesh than the energies' moved an energy of adsorption by up to 0.02 eV (1.8%), a wider cell (where the site was the same) by 0.03 eV (2.3%), and more held layers by 0.09 eV (7.4%), where the percentages are of those energies' mean size. Its outer atoms shift off their symmetric places, in patterns that lie within 0.02 eV a cell of one another. The film is taken to be this form of the crystal, though it may grow in another, or be amorphous.", "method": "Plane-wave PAW DFT in our DFT code. rev-vdW-DF2 made the structures and vibrations, from starts that learned potentials proposed, and r²SCAN+rVV10, optB88-vdW and RPBE are single points on those structures. optB88-vdW is close kin to rev-vdW-DF2, so their agreement shows little. RPBE has no dispersion, so it binds large fragments too weakly, to the slab and to each other. A star marks what is adsorbed. Energies are electronic, with no zero-point energy unless they say so. PET-MAD ran with D3 dispersion. The slab is Mo32Si80, with its lowest 64 atoms held, in a cell of 1.65 nm² by 27.5 Å, with a dipole correction. Its k-mesh is 2×2 shifted for structures and 2×2 shifted for energies, which are extrapolated from a Gaussian smearing of 0.2 eV. Each energy had a search for lower electronic states. rev-vdW-DF2's also tested for a magnet, and the other methods have spin only where it found one. In a bond or a structure the slab's atoms are marked (s) and the layer's (l), and z is from the slab's highest atom under the layer alone. Atoms count as bonded within 1.22 times the sum of their covalent radii plus 0.1 Å, and hollows of different stacking aren't told apart. Wavenumbers are with the slab held still, so by the reduced mass the stretch of a bond to one of its atoms is too low, by up to about half where that atom is much the lighter. The layer is held still too, so the stretch of a heavy atom's bond to one of its light atoms can be several times too low. The layer serves as the surface. Its atoms stay near their places in the lowest arrangement found in which all touch the slab, and none of the slab's moves by over about 1.8 Å. Each energy is taken against that layer alone. Whatever the equation names is added to the whole layer. Whether such a layer would form, or last at a process's temperature, isn't tested here.", "the_layer_alone_in_rev-vdW-DF2": {"copies_by_their_bonds": {"Si to 1 Si": 10, "Si to 1 Mo and 2 Si": 4, "Si to 1 Mo and 3 Si": 4, "Si to 1 Mo and 4 Si": 2, "Si to 2 Si": 2, "Si to 1 Mo and 1 Si": 2, "Si to 4 Si": 1, "Si to 3 Si": 1}, "contacts_of_bonding_length_between_copies": {"Si–Si": 41}, "it_rebuilds_the_face": "It moves atoms of the slab by up to about 1.4 Å."}, "known_errors": ["Against 9 binding energies of H, O and small molecules on Ru, Rh and Ir, derived from measurements, the mean absolute error was 0.33 eV (29% of the mean size) in rev-vdW-DF2, 0.49 (43%) in r²SCAN+rVV10, 0.33 (29%) in optB88-vdW and 0.29 (25%) in RPBE. In rev-vdW-DF2, all of them were too strong. RPBE's error is mostly that of NH₃ and two alkanes, which it binds too weakly or not at all. In rev-vdW-DF2, 7 differences between them of over 0.2 eV (0.61 on average) were 25% off, and 100% had the right sign. So rev-vdW-DF2 missed our pass mark (0.2 eV and 25%, with differences under 50% off and 85% right in sign). Trends between faces are barely tested. No measured case had a halogen, a precursor or a large ligand, or was on Mo or a compound.", "That check is of clean faces. Among spectators only two values were checked, water's binding among O on Ru and CO's barrier to burning among O on Rh (with 0.44 of a layer, against the measured 0.5), and the mean absolute error was 0.18 eV (20% of the mean size) in rev-vdW-DF2, 0.33 (37%) in r²SCAN+rVV10, 0.18 (21%) in optB88-vdW and 0.27 (30%) in RPBE. These are too few for a pass.", "A lower arrangement may exist. A fragment that is no step's reactant has seldom had such a start.", "Of 161 random states and tops on covered faces, a search twice as long from another seed found one lower by over 0.1 eV for 29 (18%), by 1.12 eV at most, and only a higher one for 25. It found one for 1 of the 2 that had none.", "In 14 random cases with no spin in the narrower cells, VASP's r²SCAN+rVV10 gave the saddles' heights over their two ends within 0.008 eV of this program's on average (1.0% of their mean size), and 0.04 eV at worst."], "search": "The learned potential PET-MAD relaxed 112 starts, and then 64 changes to the lowest. Another learned potential relaxed the lowest again, with more starts. DFT relaxed 3 of the proposed structures.", "reaction": "PF3(g) → PF3*", "its_energy_eV": {"covered": {"rev-vdW-DF2": -0.42, "r²SCAN+rVV10": -0.76, "optB88-vdW": -0.54, "RPBE": 0.23, "range": "0.99 eV, 203% of their mean size (0.34 eV without RPBE)", "signs": "differ, but only by RPBE's"}, "clean": {"rev-vdW-DF2": -0.4, "r²SCAN+rVV10": -0.6, "optB88-vdW": -0.38, "RPBE": 0.29}}, "rise_from_the_clean_face_eV": {"rev-vdW-DF2": -0.03, "r²SCAN+rVV10": -0.16, "optB88-vdW": -0.15, "RPBE": -0.06, "range": "0.13 eV, of values near zero (0.13 eV without RPBE)", "signs": "too near zero to tell"}, "in_rev-vdW-DF2": {"bonded": "P to 2 Si", "bonded_on_the_clean_face": "P to 1 Mo and 1 Si", "bonds_to_the_slab_Å": {"P2–Si(l)": [2.33, 2.35]}, "own_bonds_Å": {"F1–P2": 1.59, "P2–F3": 1.7, "P2–F4": 1.71}, "bader_charge_e": -1.02, "bader_charges_e": {"F1": -0.78, "P2": 1.35, "F3": -0.8, "F4": -0.8}, "work_function_eV": {"the_layer_alone": 4.7, "with_it": 4.87}, "wavenumbers_cm-1": "59 87 141 144 149 153 393 439 451 477 613 816", "structure_Å": "F1 0.00 0.00 5.22; P2 0.20 -0.06 3.65; F3 -1.26 -0.94 3.56; F4 1.66 0.80 3.87; Si(l) 1.34 -1.66 2.36; Si(l) -0.55 1.47 2.06"}, "notes": ["Some of the clean face's values are from a cell of another width."], "doubts": ["Some of these results are doubtful; see the notes after them."], "notes_on_the_results": {"doubts": ["The layer itself may not last. In rev-vdW-DF2 a structure of it in which a copy rose out of contact with the slab lay 0.45 eV lower, and was set aside."]}, "run_times": ["a search for a fragment's layers with the learned potential PET-MAD (151 atoms): 5,990 s on 16 vCPUs (AMD EPYC).", "anneals by molecular dynamics, and relaxations with a learned potential, and not DFT, 2 runs (138 to 140 atoms): 32 to 97 s each on one shared H100.", "relaxations with a learned potential, and not DFT, 3 runs (138 to 142 atoms): 2 to 35 s each on one shared H100.", "rev-vdW-DF2 relaxation of a slab in our DFT code, 14 runs (138 to 142 atoms): 125 to 1,508 s each on 16 vCPUs (AMD EPYC, Intel Xeon).", "rev-vdW-DF2 single point on a slab in our DFT code, with a search for lower electronic states, 4 runs (138 to 142 atoms): 105 to 270 s each on 16 vCPUs (AMD EPYC, Intel Xeon).", "a search for a fragment's poses with the learned potential PET-MAD (142 atoms): 1,147 s on 16 vCPUs (Intel Xeon).", "r²SCAN+rVV10 single point on a slab in our DFT code, with a search for lower electronic states, 2 runs (138 to 142 atoms): 118 to 135 s each on 16 vCPUs (AMD EPYC, Intel Xeon).", "optB88-vdW single point on a slab in our DFT code, with a search for lower electronic states, 2 runs (138 to 142 atoms): 46 to 51 s each on 16 vCPUs (AMD EPYC, Intel Xeon).", "RPBE single point on a slab in our DFT code, with a search for lower electronic states, 2 runs (138 to 142 atoms): 31 to 43 s each on 16 vCPUs (AMD EPYC).", "rev-vdW-DF2 force constants of an adsorbate by finite differences in our DFT code (142 atoms): 480 s on 16 vCPUs (AMD EPYC)."]}